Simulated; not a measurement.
{"formula": "Zr", "space_group": "P6/mmm", "property": "a calculation that gave no result", "of": {"calculation": "a search for hops corrected by DFT", "settings": {"ion": "Zr", "by": "interstitial", "directions": 1}}, "method": {"name": "a search for hops corrected by DFT, for the crystal as relaxed in r²SCAN", "program": "UPET 0.3.1, and the DFT code"}, "structure": {"cell": {"a": 5.039, "c": 3.157}, "sites": [["Zr", "1a", 0, 0, 0], ["Zr", "2d", "1/3", "2/3", 0.5]], "relaxed_in": "r²SCAN", "starting_structure": "a calculated one from the Materials Cloud three-dimensional crystals database, as copied in the data set Massive Atomic Diversity"}, "ground_state": {"method": "r²SCAN", "program": "dft", "energy_above_hull_meV_per_atom": 0, "magnetic_order": "none"}, "notes_on_the_results": {"notes": ["No barrier is given for interstitial Zr, since DFT didn't settle the saddle in 10 steps from the learned potential's structure. The search ran in the learned potential PET-MAD, in a supercell of 54 atoms that repeats every 10.8 Å, with the crystal's lattice held. The interstitial is neutral, since the crystal is a metal. As the potential relaxes it in this supercell, without DFT, the interstitial can rest in several forms. Form A is spread out, with 3 Zr atoms off their sites in place of 2, whose sites span 3.16 Å. Form B, which is 0.01 eV higher, is a pair of Zr atoms 2.47 Å apart that share one Zr1 site. In r²SCAN, form B is the lowest, and form A is 0.29 eV higher. Energies are counted from the interstitial's lowest form, and the potential's values, in the same supercell, are in brackets. Those values, all of the potential's other figures below and the lengths of the hops come from structures that the potential relaxed and DFT didn't. The interstitial's hops calculated in r²SCAN are one from form A to form A, in which 2 atoms move together, by 1.07 and 1.06 Å, with its saddle at 0.17 eV (0.02); one from form B to form A, in which 5 atoms move, but not in step, by 2.50, 2.09, 1.58, 1.23 and 1.06 Å, at 0.59 eV (0.15). DFT's steps broke off before they had settled the saddle at 0.59 eV, so that energy is only the last step's, and is no result. The potential's own energies, on structures that it relaxed and DFT didn't, give 0.02 eV in this supercell. Taken as they stand, DFT's give a path along c at 0.29 eV. That figure comes from a run that broke down, so it is no result. In the supercell the potential has 0.02 eV for the saddle that limits its own easiest path, and on the same structures, with no atom moved, a second potential, PET-OMat, has −0.02 eV."]}, "run_times": {"this_calculation": ["The learned potential PET-MAD, relaxations and nudged elastic bands for an interstitial's hops, then single points of the smaller cell in PET-OMat (55 atoms, at least 12 paths, minima and saddles relaxed again with 217 atoms): 7.4 min on 16 vCPUs (AMD EPYC).", "The learned potential PET-MAD, finite-difference Hessian to precondition DFT's steps, 4 runs (55 atoms): 31 to 48 s each on 4 vCPUs (AMD EPYC), summing to 2.8 min.", "r²SCAN single point, 21 runs (55 atoms, 54 k-points): 50 s to 2.4 min each on 16 vCPUs, summing to 37 min.", "Together these used 12 vCPU-hours."]}}